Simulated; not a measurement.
{"material": "amorphous SiO₂/largely crystalline HfO₂ with an oxide layer of 75% Ce and 25% Lu", "family": "dipole layers between amorphous silica and largely crystalline hafnia", "design": {"dopant": "Lu", "codopant": "Ce", "share": 75}, "added_cations_1e14_per_cm2": {"Ce": 5.44, "Lu": 1.81}, "method": "Learned potentials made this structure. NEP89 quenched the two films, and PET-MAD relaxed them, and then, with every mass set to 25 u, melted the middle of the stack at 5000 K, held it at 3200 K for 4.5 ps, cooled it to 1400 K in 9 ps and then to 100 K, and relaxed it. r²SCAN at 500 eV (PAW, Γ point, dipole correction) then relaxed it for up to 12 steps, towards 0.12 eV/Å. Atoms tagged 0 stayed where the potentials put them, and those tagged 2 moved as one body. The undoped stacks' and crystalline oxides' values were calculated beforehand in the DFT code, with the same PAW files. A threshold shift is the vacuum step of a blank, which is the same stack with a layer of HfO₂, less this stack's.", "check_against_measurements": "This method missed its check: for six elements, differences between mean shifts were 0.32 V off, where 0.25 was allowed and predicting no change gives 0.44. That supports a large change's direction, and not its size. The other quantities are unchecked. No measured shift was compared for Ce. No measured shift was compared for Lu.", "limits": "There is no silicon channel, gate metal or fixed charge, and the layer was put at the interface by hand. The potentials have no explicit long-range electrostatics. PET-MAD's energies favour large dipoles more than r²SCAN's do, so it probably exaggerates differences between layers. The slab's free faces can set its gap. The melt's height is fixed by an assumed volume for each oxide, which the added thickness mostly repeats.", "note": "This is one small glass. Its step scatters from glass to glass by 0.6 to 1.2 V, depending on the layer, so only the mean of many is a prediction. A state's shares are as the DFT code divides it among the atoms, and another division would give other shares.", "zero_of_the_shifts": "The blank only adds HfO₂ to HfO₂, which should shift nothing, yet its vacuum step lies 0.26 ± 0.05 V from that of the stack with no layer, for an unknown cause. So the zero of these shifts is unsure by about that much, and those from the blank were mostly more negative than the measured ones.", "threshold_shift_of_all_cells_V": {"mean": -0.427, "standard_error": 0.062, "cells": 127, "mean_from_the_stack_with_no_layer": -0.159}, "r2SCAN": {"vacuum_step_hafnia_less_silica_eV": -0.206, "slab_gap_eV": 0.965, "highest_filled_state_shares": {"O": 0.96, "Si": 0.0, "Hf": 0.04, "Lu": 0.0, "Ce": 0.0}, "lowest_empty_state_shares": {"O": 0.03, "Si": 0.0, "Hf": 0.0, "Lu": 0.0, "Ce": 0.96}, "threshold_shift_V": -1.421, "largest_force_left_eV_per_angstrom": 2.04, "dopants": {"Ce": {"effective_coordination_number": 4.9, "oxygen_bond_angstrom": 2.243, "share_of_its_oxygens_on_Si": 0.46, "share_of_its_oxygens_on_Hf": 0.46}, "Lu": {"effective_coordination_number": 5.7, "oxygen_bond_angstrom": 2.209, "share_of_its_oxygens_on_Si": 0.45, "share_of_its_oxygens_on_Hf": 0.45}}, "Si_O_Si_bridges": 42, "oxygens_on_one_Si": 12, "O_O_bonds": 0}, "structure_from_the_learned_potentials": {"cell_angstrom": [10.5, 10.5, 29.0], "elements": "O O O Si O Si Si Si O O O O O O Si O Si Si O O O O O O Si O Si O O Si Si Si O Si O O O Si Si O O O O O O O O Si O O O Si O Si O O O O O O Si O Si O Si O Si O Si O Si O O O O O O O Hf O O O O O O Hf Hf Hf O Hf O Hf O O Hf O O O O O O O O O O Hf O O Hf O O O O Hf O Hf Hf O O O O Hf O Hf O O Hf O O O Hf Hf O O Hf Hf Hf Hf O Hf Hf O O Hf O O O Lu Ce O O O Ce O O O O O O O O O Ce Ce Lu Ce Ce", "tags": "10100011111111100111100011000101010111110011101110101110000000100111000011211211212212221111122212121121122211221111222221211221111121222221222111111111111111111111111", "positions_angstrom": [[4.839, 8.02, 11.395], [4.009, 0.845, 5.597], [4.194, 0.789, 12.976], [4.506, 9.771, 5.712], [3.148, 3.468, 6.064], [2.521, 4.906, 6.66], [3.132, 4.95, 9.638], [9.292, 2.948, 9.058], [8.821, 9.788, 17.108], [9.547, 5.852, 10.884], [0.925, 0.664, 17.033], [7.935, 0.848, 10.353], [1.655, 5.249, 10.319], [7.954, 4.808, 12.688], [7.234, 2.2, 10.899], [4.399, 2.02, 7.957], [7.486, 9.611, 5.903], [4.397, 2.2, 9.544], [2.129, 2.069, 11.806], [3.831, 0.871, 10.263], [7.448, 9.387, 11.901], [7.993, 0.663, 5.762], [10.472, 0.589, 6.146], [8.596, 8.468, 5.489], [7.544, 9.81, 10.363], [6.914, 6.492, 10.826], [9.773, 7.464, 6.045], [3.448, 8.718, 5.0], [9.188, 4.302, 8.174], [3.177, 0.833, 11.737], [3.411, 1.947, 6.659], [7.678, 8.702, 13.327], [0.634, 7.739, 5.155], [0.628, 2.193, 11.209], [2.069, 1.305, 7.317], [2.35, 9.898, 11.783], [8.436, 9.576, 14.451], [1.094, 3.206, 15.864], [0.456, 5.195, 11.466], [8.289, 3.267, 10.279], [2.666, 6.396, 5.952], [0.243, 10.16, 8.542], [8.606, 8.874, 9.578], [3.391, 3.393, 9.92], [0.089, 3.576, 11.941], [9.349, 5.873, 5.972], [6.078, 9.751, 9.666], [0.708, 9.637, 11.688], [0.442, 8.587, 10.439], [8.902, 1.745, 8.04], [5.843, 2.514, 10.155], [9.834, 4.478, 6.685], [4.346, 5.776, 10.29], [8.176, 6.091, 11.756], [0.271, 2.552, 9.655], [1.863, 9.152, 6.841], [10.144, 7.732, 7.621], [6.03, 9.548, 5.13], [9.42, 3.087, 5.88], [0.948, 4.583, 6.834], [9.185, 1.55, 6.44], [3.348, 5.159, 8.018], [5.433, 6.976, 10.286], [7.209, 9.273, 7.466], [2.166, 7.961, 5.726], [7.165, 2.157, 12.498], [10.113, 8.74, 9.0], [10.412, 2.422, 15.0], [1.078, 0.036, 7.202], [4.611, 9.432, 7.309], [5.838, 8.989, 8.264], [5.655, 7.423, 8.652], [2.546, 2.414, 15.581], [6.219, 8.518, 14.064], [1.683, 4.219, 23.947], [5.808, 5.949, 18.356], [0.254, 9.158, 18.603], [4.122, 0.71, 23.997], [2.959, 0.517, 16.874], [0.566, 4.212, 20.291], [1.718, 2.472, 21.99], [0.385, 6.117, 18.366], [1.682, 0.719, 23.944], [6.935, 7.713, 23.948], [4.652, 7.513, 16.42], [5.56, 4.213, 22.474], [0.312, 4.216, 22.472], [8.228, 5.962, 23.572], [3.112, 7.692, 19.974], [9.859, 4.221, 18.698], [5.778, 7.7, 20.323], [1.843, 6.003, 19.848], [8.225, 7.787, 19.463], [4.125, 4.212, 23.998], [5.56, 0.711, 22.475], [9.373, 0.715, 24.0], [4.839, 0.728, 15.928], [1.72, 9.464, 21.99], [0.183, 7.773, 15.961], [9.376, 4.214, 23.997], [8.805, 4.869, 15.293], [3.22, 5.958, 18.143], [9.691, 2.467, 22.182], [0.532, 0.941, 20.061], [8.42, 5.562, 18.102], [8.226, 9.462, 23.573], [9.696, 9.467, 22.184], [4.443, 2.462, 22.184], [1.886, 9.337, 19.862], [5.751, 4.22, 20.324], [6.97, 5.964, 21.988], [9.694, 5.964, 22.178], [3.074, 4.168, 19.994], [9.519, 7.644, 17.867], [0.684, 7.635, 20.486], [9.827, 0.568, 18.411], [8.225, 2.464, 23.574], [4.445, 9.461, 22.182], [6.971, 9.458, 21.991], [6.935, 4.216, 23.944], [1.684, 7.713, 23.941], [7.214, 2.449, 19.763], [1.721, 5.961, 21.985], [4.544, 7.773, 18.506], [6.251, 3.116, 18.122], [4.445, 5.962, 22.181], [0.309, 0.717, 22.474], [5.918, 0.781, 20.35], [3.14, 9.401, 18.076], [8.316, 4.199, 20.176], [6.929, 9.53, 19.898], [2.214, 2.242, 19.922], [9.376, 7.712, 23.994], [3.41, 2.272, 18.199], [0.312, 7.713, 22.469], [5.563, 7.711, 22.474], [2.976, 5.961, 23.57], [2.975, 2.463, 23.573], [4.125, 7.711, 23.998], [7.186, 5.923, 19.872], [2.976, 9.46, 23.572], [6.968, 2.462, 21.991], [6.932, 0.712, 23.944], [4.501, 4.088, 18.536], [5.989, 9.221, 18.142], [0.779, 5.953, 12.81], [8.906, 2.434, 18.375], [6.905, 9.155, 16.171], [0.219, 9.872, 15.242], [0.77, 3.352, 17.467], [8.316, 0.442, 19.751], [7.877, 7.322, 16.408], [4.742, 2.424, 14.847], [0.283, 9.082, 13.125], [3.004, 0.531, 20.265], [3.283, 7.059, 13.967], [4.583, 4.49, 16.259], [6.732, 3.208, 15.106], [1.263, 4.796, 15.364], [8.436, 7.259, 12.969], [0.052, 0.673, 11.506], [2.366, 9.893, 15.212], [8.555, 3.163, 13.899], [4.093, 8.749, 13.303], [10.183, 6.303, 14.523], [6.939, 5.25, 16.433], [3.074, 6.163, 15.934]]}, "structure_after_r2SCAN": {"cell_angstrom": [10.5, 10.5, 29.0], "elements": "O O O Si O Si Si Si O O O O O O Si O Si Si O O O O O O Si O Si O O Si Si Si O Si O O O Si Si O O O O O O O O Si O O O Si O Si O O O O O O Si O Si O Si O Si O Si O Si O O O O O O O Hf O O O O O O Hf Hf Hf O Hf O Hf O O Hf O O O O O O O O O O Hf O O Hf O O O O Hf O Hf Hf O O O O Hf O Hf O O Hf O O O Hf Hf O O Hf Hf Hf Hf O Hf Hf O O Hf O O O Lu Ce O O O Ce O O O O O O O O O Ce Ce Lu Ce Ce", "tags": "10100011111111100111100011000101010111110011101110101110000000100111000011211211212212221111122212121121122211221111222221211221111121222221222111111111111111111111111", "positions_angstrom": [[4.943, 7.898, 11.31], [4.009, 0.845, 5.597], [4.284, 0.492, 12.966], [4.506, 9.771, 5.712], [3.148, 3.468, 6.064], [2.521, 4.906, 6.66], [3.152, 4.872, 9.64], [9.333, 2.944, 9.048], [8.67, 8.959, 16.933], [9.639, 5.62, 10.86], [0.956, -0.177, 16.826], [7.998, 0.872, 10.202], [1.708, 5.144, 10.399], [8.172, 4.871, 12.926], [7.289, 2.186, 10.818], [4.399, 2.02, 7.957], [7.486, 9.611, 5.903], [4.429, 2.152, 9.546], [2.203, 1.864, 11.785], [3.946, 0.794, 10.263], [7.359, 9.566, 11.859], [7.993, 0.663, 5.762], [10.472, 0.589, 6.146], [8.596, 8.468, 5.489], [7.563, 9.849, 10.298], [6.952, 6.197, 10.695], [9.773, 7.464, 6.045], [3.448, 8.718, 5.0], [9.188, 4.302, 8.174], [3.283, 0.646, 11.723], [3.411, 1.947, 6.659], [7.623, 8.612, 13.114], [0.634, 7.739, 5.155], [0.727, 2.026, 11.131], [2.069, 1.305, 7.317], [2.431, 9.724, 11.669], [8.394, 9.353, 14.321], [1.316, 2.179, 15.721], [0.511, 4.981, 11.531], [8.332, 3.297, 10.271], [2.666, 6.396, 5.952], [0.243, 10.16, 8.542], [8.638, 8.848, 9.614], [3.377, 3.307, 9.911], [0.15, 3.338, 11.951], [9.349, 5.873, 5.972], [6.093, 9.786, 9.628], [0.802, 9.488, 11.522], [0.553, 8.436, 10.287], [8.902, 1.745, 8.04], [5.877, 2.527, 10.13], [9.834, 4.478, 6.685], [4.407, 5.649, 10.257], [8.228, 5.902, 11.645], [0.316, 2.506, 9.617], [1.863, 9.152, 6.841], [10.144, 7.732, 7.621], [6.03, 9.548, 5.13], [9.42, 3.087, 5.88], [0.948, 4.583, 6.834], [9.185, 1.55, 6.44], [3.348, 5.159, 8.018], [5.492, 6.842, 10.229], [7.209, 9.273, 7.466], [2.166, 7.961, 5.726], [7.304, 2.084, 12.409], [10.122, 8.721, 8.964], [10.53, 1.528, 14.893], [1.078, 0.036, 7.202], [4.611, 9.432, 7.309], [5.838, 8.989, 8.264], [5.655, 7.423, 8.652], [2.659, 1.268, 15.386], [6.207, 8.184, 13.815], [1.566, 3.339, 23.416], [5.716, 5.041, 17.954], [0.18, 8.372, 18.235], [4.005, -0.17, 23.466], [3.031, -0.418, 16.863], [0.427, 3.294, 19.716], [1.601, 1.592, 21.46], [0.296, 5.22, 17.789], [1.565, -0.161, 23.413], [6.818, 6.833, 23.417], [4.849, 6.425, 15.977], [5.443, 3.333, 21.943], [0.194, 3.335, 21.941], [8.111, 5.082, 23.041], [3.032, 6.719, 19.616], [9.667, 3.415, 18.104], [5.692, 6.818, 19.834], [1.715, 5.097, 19.331], [8.137, 6.998, 19.055], [4.008, 3.332, 23.467], [5.442, -0.169, 21.944], [9.256, -0.165, 23.469], [4.98, -0.332, 15.899], [1.603, 8.583, 21.459], [0.03, 7.139, 15.646], [9.258, 3.334, 23.466], [9.129, 4.177, 15.268], [3.12, 5.092, 17.673], [9.574, 1.586, 21.651], [0.322, 0.142, 19.765], [8.261, 4.878, 17.611], [8.109, 8.582, 23.042], [9.579, 8.587, 21.653], [4.326, 1.582, 21.653], [1.815, 8.34, 19.362], [5.685, 3.302, 19.811], [6.853, 5.084, 21.457], [9.577, 5.084, 21.647], [2.946, 3.336, 19.565], [9.522, 6.874, 17.536], [0.494, 6.683, 19.904], [9.712, -0.221, 18.124], [8.108, 1.584, 23.044], [4.328, 8.581, 21.651], [6.854, 8.578, 21.46], [6.817, 3.336, 23.413], [1.567, 6.832, 23.41], [7.056, 1.578, 19.25], [1.604, 5.08, 21.454], [4.446, 6.799, 18.093], [6.008, 2.075, 17.578], [4.328, 5.081, 21.65], [0.192, -0.163, 21.943], [5.726, -0.104, 19.818], [2.981, 8.121, 17.517], [8.224, 3.348, 19.582], [6.833, 8.688, 19.418], [1.85, 1.618, 19.212], [9.259, 6.832, 23.463], [3.427, 1.58, 17.736], [0.195, 6.833, 21.938], [5.446, 6.831, 21.944], [2.859, 5.081, 23.039], [2.858, 1.583, 23.042], [4.008, 6.831, 23.467], [7.133, 5.117, 19.399], [2.859, 8.58, 23.041], [6.851, 1.582, 21.46], [6.815, -0.168, 23.413], [4.418, 3.297, 18.146], [5.808, 8.325, 17.75], [0.766, 5.633, 12.953], [8.786, 1.598, 17.772], [6.783, 8.632, 15.885], [0.254, 9.296, 15.032], [0.938, 2.348, 17.362], [8.151, -0.291, 19.384], [7.815, 6.673, 15.766], [4.914, 1.608, 15.097], [0.311, 8.862, 12.901], [2.671, -0.303, 18.973], [3.365, 6.511, 13.648], [4.473, 3.718, 15.818], [6.851, 2.821, 14.924], [1.655, 3.679, 15.164], [8.482, 7.299, 12.581], [0.128, 0.505, 11.351], [2.496, 9.055, 14.985], [8.779, 2.71, 13.878], [4.005, 8.378, 13.258], [9.493, 6.044, 14.165], [6.677, 4.851, 15.903], [2.833, 5.486, 15.441]]}, "run_times": ["melt and quench of 2 cells with the learned potential PET-MAD, 64 runs (167 atoms): 2,022 to 11,481 s each on 4 vCPUs (AMD EPYC, Intel Xeon).", "r²SCAN relaxation, 128 runs (167 atoms): 419 to 11,751 s each on 16 vCPUs (AMD EPYC, Intel Xeon).", "HSE06 single point, 4 runs (167 atoms): 603 to 1,278 s each on 16 vCPUs (AMD EPYC, Intel Xeon)."]}